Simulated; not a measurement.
{"title": "Selective deposition: MoO₂Br₂ [dibromodioxomolybdenum] on a layer of the inhibitor Hacac [acetylacetone (enol)] on bare W(110)", "layer": {"each_molecule_binds_by": "Hacac → C₅H₇O₂* + ½ H₂", "molecules_in_the_full_cell": 4, "molecules_per_nm2": 2.7, "note": "The layer is taken as given here, whether or not it would form and last at a process's temperature."}, "notation": "A star marks what is bound to the surface, and an inhibitor's group is written as its formula in square brackets.", "series": [{"series": "Selective deposition: MoO₂Br₂ [dibromodioxomolybdenum] on a layer of Hacac [acetylacetone (enol)] on each surface", "what_changes": "the surface"}, {"series": "Selective deposition: each precursor on a layer of Hacac [acetylacetone (enol)] on bare W(110)", "what_changes": "the precursor"}, {"series": "Selective deposition: MoO₂Br₂ [dibromodioxomolybdenum] on a layer of each inhibitor on bare W(110)", "what_changes": "the inhibitor"}], "method": {"slab": "The slab was cut from the bulk crystal, with 4 atomic layers. The lowest 2 are held at the bulk's places. Its pattern was then repeated in a wider cell. Learned potentials proposed the layer's packing. For this record DFT relaxed all but the 42 held atoms of the slab's 140 (W₈₄C₂₀H₂₈O₈), in a periodic cell of 12.94 by 12.94 Å at 118° (1.48 nm²) that is 27.5 Å high. Those atoms and that height are the full layer's.", "dft": "Plane-wave PAW DFT, with a cutoff of 540 eV (around which the plane waves fade out), a 2×2 mesh of k-points shifted from Γ by 0.5 and 0.5 of a step, Gaussian smearing of 0.2 eV and a dipole correction. Each gas is one molecule in a box, at the same cutoff. Structures were converged on r²SCAN+rVV10's own forces, to 0.05 eV/Å, or at worst 0.1, unless a doubt says otherwise, by our optimiser, in which a learned potential only chooses the next point. Each energy is then a single point with a search for lower electronic states, magnetic ones included. The values in optB88-vdW and rev-vdW-DF2 are such single points on r²SCAN+rVV10's structures, and not those methods' own minima or saddles.", "search": "The structures were proposed by the potential PET-MAD (PET-MAD-S 1.6, learned from r²SCAN without spin), with D3(BJ) added. For binding, the whole precursor was dropped on the layer from up to 32 starts, and the lowest were briefly annealed with the layer. A reaction's own start counts as bound too, unless the potential's way in to it has a hump that would hinder it. A lower start behind such a hump is noted, or listed as a reaction if it binds by over 1.8 eV. Each search's energies count from the lowest, in DFT, of a few forms of the layer alone, among them any lower one that it had itself made. These reactions were searched, unless a note says otherwise: the sort that is fastest on the clean face and up to two others, at the roomiest places that the layer leaves, and the likeliest of a few sorts of attack on the inhibitor. For each, the precursor was lowered into the layer from up to 32 starts, held with its bonds half made, and annealed. The lowest structures were climbed to saddles, or scanned along those bonds. Where the top was low, the precursor was also drawn back out by stages, to look for a higher point on its way in. DFT then converged the best path's top and its products, but didn't follow the path between them. A saddle has a negative curvature in DFT along the reacting bonds, and may have soft unstable motions besides. Where none was reached, the top is a structure that springs held, without the springs' energy, which can lie above or below the true saddle. Where the way in has a top too, the values are for the one whose free energy at 500 K is estimated to be higher, and each rate takes whichever is higher by its own method and temperature. A second learned potential also annealed some of the best structures, and its structure is used where DFT found that clearly lower. A lower pose or path, or another reaction altogether, may exist.", "warnings": "The optimiser's points go through the program's interface for dynamics, which can warn of a trajectory's energy whenever the search jumps to an unrelated structure. A real change of electronic state at a given structure shows against its single point, and is then listed as a doubt.", "states": "All of these are r²SCAN+rVV10's, unless a key names another method. An atom's number is its place in the cell, and a bonded neighbour is any atom within about 1.3 times the sum of the covalent radii, which at a saddle can be a mere contact. Energies count from the surface before the step, with any arriving gas far away. Atoms' moments are Hirshfeld's. The dipole is the whole cell's, and is positive where its positive end is on top. The room above a site is the mean distance to the inhibitors' nearest heavy atom from points 1.5, 3 and 4.5 Å above it, each counted up to 6 Å. Positions are those of the precursor and the atoms that hold it, with the vacuum along +z.", "rates": "Rates are by transition-state theory, from each named method's energies on r²SCAN+rVV10's structures, with a value for each temperature. The spread is the range of the methods' logarithms. rev-vdW-DF2 and optB88-vdW are close kin, so their agreement shows little. Gases are ideal, with their translation, rigid rotation, symmetry number and spin. Vibrations from the clean face are r²SCAN+rVV10's harmonic ones for the same sort of state without the inhibitor, so they leave out any entropy that crowding takes. Estimated vibrations come from a rule of ours, which turns a gas's rigid motions into soft vibrations and is fitted to calculated ones, so their prefactors are only typical ones. On 919 calculated states, most of them outside that fit, it misses the free energy's thermal part by 12% on average (about 13-fold in a rate at 280 °C), and by far more with bulky ligands, so it's shifted to match a like calculated state where there is one. Every site is taken to cover 0.2 nm², to match the calculated one, to ignore its neighbours and to trap each molecule that strikes it while it's empty. Desorption follows from that by detailed balance. “At once” marks a constant over kT/h, about 10¹³ s⁻¹, where this theory fails and no spread is given. A reaction's rate is how fast an unreacted site is converted for good, if that were its only reaction. A product can fall back until its by-product leaves, or until a further step uses it up, which is assumed to take a second. Only the time that a site spends unreacted is counted, so a rate can exceed that step's. The rate includes the wait for a molecule, so it can't exceed the collisions, and methods that all reach that limit may still differ on the barrier. Tunnelling, other conformers and a weakly bound molecule's free gliding are left out, so the spread isn't the whole error. These are single steps on an ideal face, and not rates of growth. An unbonded top on the way in has a loose molecule's estimate, plus 0.14 eV at 500 K, which is the mean excess of six such tops' own vibrations on oxides."}, "known_errors": ["This method's transition states missed our check against measurements: r²SCAN+rVV10 put 18 of 19, mostly of small molecules on silicon and metals, lower against the gas than experiments do, and was off by 0.38 eV on average (76% of their mean size, or 3.7 decades in a rate at 250 °C), and rev-vdW-DF2 by 0.30 eV (59%). A second check judged r²SCAN+rVV10's mean errors by pass marks that we fixed beforehand. Its measurements are mostly of small molecules, and its desorptions mostly of weakly bound ones, near 200 K. The 55 free-energy barriers to desorption from metals were 22% off, mostly too high, which passes, but is no better than guessing one value for all (rev-vdW-DF2 was 30% off, mostly too low, and misses). Without Au and Ag r²SCAN+rVV10's error is 32%, which would miss. The 31 on bare oxides and graphite were 18% off, which passes (rev-vdW-DF2 was 29% off, and misses). The 20 prefactors of desorption were 1.5 decades off, mostly too high, which only just passes, but is no better than guessing one value for all. The 16 free-energy barriers to a first reaction on metals were 26% off, mostly too low, which misses (rev-vdW-DF2 was 26% off, mostly too low, and misses). The 14 free-energy barriers to a layer's decomposition on metals were 51% off, mostly too high, which misses, and is no better than guessing one value for all (rev-vdW-DF2 was 50% off, and misses). The worst was four times too high, in a perfect layer that left its fragments no free site, and 3 more layers gave no value. The 10 chances that a precursor reacts at a collision were 4.2 decades off, too high in 8, which misses, and is no better than guessing one value for all (rev-vdW-DF2 was 4.0 decades off, too high in 8, and misses). About half of those references are our estimates from the dose that saturates a face, whereas the calculation is for its best site. The 12 chances that H₂ or CH₄ reacts at a collision with a metal were 1.6 decades off, too high in 12, which passes (rev-vdW-DF2 was 1.0 decades off, too high in 10, and passes). The 43 full layers' densities were 27% off, which misses. On metals the outcome was right for 42 of 43 molecules that react on heating, and 18 of 27 that leave whole, which misses. Another 5 of its slowest cases hadn't ended. No rate was checked for a precursor of Mo, Ru or Hf, on a native oxide, or for any precursor on a layer.", "The layer is one packing in a small periodic cell, on an ideal slab, and a missing molecule repeats in every cell. A real layer has a range of gaps, and boundaries and dirt, and can spread aside to make room. A co-reactant can also change it, as by hydrolysing a silane's remaining ligands. So these numbers don't say whether a real film grows. No barrier in a layer has been checked against a measurement.", "Forty cases on layers were searched again, from another seed and with twice the effort. In r²SCAN+rVV10, 76 bound states moved by 0.06 eV on average (5% of the binding), and three were lower by 0.2 to 0.9 eV. 126 reactions' tops moved by 0.15 eV (13% of their mean distance from the gas's level): 12 were lower by 0.2 to 1.3 eV, and 14 higher by 0.2 to 1.0. So the fastest rate at 250 °C moved over a hundredfold on 17 of 75 faces. Both searches share their potentials and their rules for sites, and can miss the same path.", "Outside the rates, energies are electronic ones, extrapolated to no smearing, with no zero-point, thermal or entropy terms and no spin–orbit coupling. They hold for this slab and coverage, and the slab's size wasn't varied for this case.", "These are calculated steps on ideal slabs, and no forecast of whether or where a film grows, even where the methods agree. A rule that we built on such steps called 22 of 50 published cases of selective deposition rightly (44%), where always saying “no selectivity” gets 25."], "on_the_full_layer": {"the_layer_alone": {"room_above_the_roomiest_site_Å": 2.2, "work_function_eV": 3.41, "dipole_e_Å": 1.35}, "binding": {"value": {"quantity": "adsorption energy of the whole precursor, which is negative where it binds", "eV": {"r²SCAN+rVV10": -0.63, "optB88-vdW": -0.67, "rev-vdW-DF2": -0.51}, "agreement": "The slab's 3 methods with dispersion agree on the sign, and span 0.16 eV, or 25% of r²SCAN+rVV10's value."}, "held_by": "no bond or hydrogen bond, going by distances", "shortest_distances_Å": {"its O to an inhibitor's H": 2.36}, "height_of_its_Mo_above_the_undisturbed_layer's_highest_heavy_atom_Å": 2.5, "bader_charge_of_the_bound_molecule_e": -0.39}, "reactions": [{"sort": "scission of its Mo–Br bond", "equation": "MoO₂Br₂ → MoO₂Br* + Br*"}, {"sort": "an attack at the O that anchors the inhibitor, with a ligand going to the face's W", "equation": "[C₅H₇O₂]* + MoO₂Br₂ → Br* + [C₅H₇O₂]MoO₂Br*", "outcome": "DFT converged a saddle. On the way in between the inhibitors, the potential found no hump that lay above both its own top of the reaction and a level 1.1 eV under the gas.", "doubts": ["Some of these results are doubtful; see the notes after them."], "values": [{"quantity": "energy of the saddle, from the layer and the gas apart", "eV": {"r²SCAN+rVV10": 0.29, "optB88-vdW": 0.39, "rev-vdW-DF2": 0.53}, "agreement": "The slab's 3 methods with dispersion agree on the sign, and span 0.24 eV, or 83% of r²SCAN+rVV10's value."}, {"quantity": "barrier, from the bound precursor to the saddle", "eV": {"r²SCAN+rVV10": 0.92, "optB88-vdW": 1.06, "rev-vdW-DF2": 1.03}, "agreement": "The slab's 3 methods with dispersion span 0.14 eV, or 15% of r²SCAN+rVV10's value."}, {"quantity": "reaction energy with all the products on the surface, from the layer and the gas apart", "eV": {"r²SCAN+rVV10": -0.14, "optB88-vdW": -0.07, "rev-vdW-DF2": 0.02}, "agreement": "The slab's 3 methods with dispersion lie on both sides of zero, and span 0.16 eV, or 114% of r²SCAN+rVV10's value."}], "states": [{"state": "the reaction's top", "energy_eV": 0.29, "lengths_Å": {"Mo141–O91": 1.98, "Mo141–Br144": 3.62, "Br144–W66": 2.54}, "height_of_its_Mo_above_the_undisturbed_layer's_highest_heavy_atom_Å": 0.6, "bonded_neighbours_Å": {"W66": "Br144 2.54, 10 W at 2.67 to 3.12", "O91": "C89 1.48, Mo141 1.98, W83 2.48", "Mo141": "O143 1.69, O142 1.69, O91 1.98, Br145 2.43", "Br144": "W66 2.54, W82 2.88"}, "bader_charges_e": {"W66": 0.23, "O91": -1.11, "Mo141": 2.39, "Br144": -0.54}, "work_function_eV": 3.94, "dipole_e_Å": 0.92}, {"state": "the products on the surface", "energy_eV": -0.14, "lengths_Å": {"Mo141–O91": 1.87, "Mo141–Br144": 3.88, "Br144–W66": 2.53}, "height_of_its_Mo_above_the_undisturbed_layer's_highest_heavy_atom_Å": 1.3, "bonded_neighbours_Å": {"W66": "Br144 2.53, 10 W at 2.64 to 3.11", "O91": "C89 1.43, Mo141 1.87", "Mo141": "O142 1.69, O143 1.69, O91 1.87, Br145 2.43", "Br144": "W66 2.53, W78 2.71, W82 2.82"}, "bader_charges_e": {"W66": 0.2, "O91": -1.07, "Mo141": 2.46, "Br144": -0.51}, "work_function_eV": 4.1, "dipole_e_Å": 0.78}], "notes_on_the_results": {"doubts": ["Its saddle wasn't followed down to the reactants and the products."]}}], "rates": {"celsius": [250, 400, 550], "gas_pressure_Pa": 10, "log10_collisions_with_a_site_per_second": [4.1, 4.1, 4.0], "the_whole_molecule": {"vibrations": "estimated", "entropy_of_adsorption_J_per_mol_K_at_400_C_and_1_bar": -175, "desorption": {"log10_rate_constant_per_second": {"r²SCAN+rVV10": [12.3, "at once", "at once"], "rev-vdW-DF2": ["at once", "at once", "at once"], "optB88-vdW": [11.9, 13.0, "at once"]}}, "log10_share_of_sites_taken_if_it_did_not_react": {"r²SCAN+rVV10": [-8.1, -9.3, -9.9], "rev-vdW-DF2": [-9.3, -10.2, -10.7], "optB88-vdW": [-7.7, -9.0, -9.7], "spread": [1.6, 1.2, 1.0]}}, "reactions": [{"equation": "MoO₂Br₂ → MoO₂Br* + Br*"}, {"equation": "[C₅H₇O₂]* + MoO₂Br₂ → Br* + [C₅H₇O₂]MoO₂Br*, where the inhibitor's group is in square brackets", "note": "By r²SCAN+rVV10 at 250 °C its product mostly falls back, so its rate rests on the assumed further step, and would be higher if that is quicker.", "vibrations": "estimated", "over_its_transition_state_from_the_bound_molecule": {"log10_prefactor_per_second_at_400_C": 11.1, "log10_rate_constant_per_second": {"r²SCAN+rVV10": [2.4, 4.3, 5.6], "rev-vdW-DF2": [1.3, 3.5, 4.9], "optB88-vdW": [1.0, 3.3, 4.7], "spread": [1.4, 1.0, 0.9]}}, "log10_rate_per_site_per_second_if_it_were_the_only_reaction": {"r²SCAN+rVV10": [-14.0, -14.1, -14.2], "rev-vdW-DF2": [-15.6, -15.3, -15.2], "optB88-vdW": [-14.7, -14.7, -14.6], "spread": [1.6, 1.2, 1.0]}}]}}, "on_the_layer_with_one_molecule_missing": {"the_layer_alone": {"room_above_the_roomiest_site_Å": 3.9, "work_function_eV": 3.65, "dipole_e_Å": 1.14}, "binding": {"value": {"quantity": "adsorption energy of the whole precursor, which is negative where it binds", "eV": {"r²SCAN+rVV10": -5.59, "optB88-vdW": -5.11, "rev-vdW-DF2": -5.02}, "agreement": "The slab's 3 methods with dispersion agree on the sign, and span 0.57 eV, or 10% of r²SCAN+rVV10's value."}, "held_by": "bonding of its Mo to the face's W, bonding of its O to the face's W and bonding of its Br to the face's W", "shortest_distances_Å": {"its O to the face's W": 1.93, "its Mo to the face's W": 2.53}, "height_of_its_Mo_above_the_undisturbed_layer's_highest_heavy_atom_Å": -1.1, "bader_charge_of_the_bound_molecule_e": -1.81}, "reactions": [{"sort": "scission of its Mo–Br bond", "equation": "MoO₂Br₂ → MoO₂Br* + Br*", "outcome": "DFT converged a saddle. On the way in between the inhibitors, the potential found no hump that lay above both its own top of the reaction and a level 1.1 eV under the gas.", "doubts": ["Some of these results are doubtful; see the notes after them."], "values": [{"quantity": "energy of the saddle, from the layer and the gas apart", "eV": {"r²SCAN+rVV10": -5.05, "optB88-vdW": -4.47, "rev-vdW-DF2": -4.45}, "agreement": "The slab's 3 methods with dispersion agree on the sign, and span 0.60 eV, or 12% of r²SCAN+rVV10's value."}, {"quantity": "barrier, from the bound precursor to the saddle", "eV": {"r²SCAN+rVV10": 0.54, "optB88-vdW": 0.64, "rev-vdW-DF2": 0.57}, "agreement": "The slab's 3 methods with dispersion span 0.10 eV, or 19% of r²SCAN+rVV10's value."}, {"quantity": "that top less the same reaction's on the clean face, each from its own reactants apart, in its own cell and at its own best site, which needn't be the same one", "eV": {"r²SCAN+rVV10": 0.51, "optB88-vdW": 0.5, "rev-vdW-DF2": 0.58}, "agreement": "The slab's 3 methods with dispersion agree on the sign, and span 0.08 eV, or 16% of r²SCAN+rVV10's value."}, {"quantity": "reaction energy with all the products on the surface, from the layer and the gas apart", "eV": {"r²SCAN+rVV10": -5.41, "optB88-vdW": -4.7, "rev-vdW-DF2": -4.76}, "agreement": "The slab's 3 methods with dispersion agree on the sign, and span 0.71 eV, or 13% of r²SCAN+rVV10's value."}], "states": [{"state": "the reaction's top", "energy_eV": -5.05, "lengths_Å": {"Mo127–Br131": 2.69, "Mo127–W65": 2.5, "Br131–W82": 4.28}, "height_of_its_Mo_above_the_undisturbed_layer's_highest_heavy_atom_Å": -1.3, "bonded_neighbours_Å": {"W65": "Mo127 2.50, 10 W at 2.64 to 3.25, Br131 2.99", "W82": "O101 2.08, 10 W at 2.64 to 3.21", "Mo127": "O128 1.90, O129 2.12, W65 2.50, W69 2.69, W64 2.95, W70 3.03, Br130 2.51, Br131 2.69", "Br131": "Mo127 2.69, W71 2.74, W65 2.99"}, "bader_charges_e": {"W65": 0.11, "W82": 0.33, "Mo127": 1.13, "Br131": -0.52}, "work_function_eV": 4.05, "dipole_e_Å": 0.81}, {"state": "the products on the surface", "energy_eV": -5.41, "lengths_Å": {"Mo127–Br131": 3.31, "Mo127–W65": 2.58, "Br131–W82": 3.44}, "height_of_its_Mo_above_the_undisturbed_layer's_highest_heavy_atom_Å": -1.3, "bonded_neighbours_Å": {"W65": "Mo127 2.58, 10 W at 2.67 to 3.17, Br131 2.69", "W82": "O101 2.07, 10 W at 2.67 to 3.22", "Mo127": "O128 1.86, O129 2.12, Br130 2.51, W69 2.53, W65 2.58, W70 2.86, W64 3.05", "Br131": "W71 2.64, W65 2.69, W66 2.70"}, "bader_charges_e": {"W65": 0.14, "W82": 0.4, "Mo127": 1.1, "Br131": -0.51}, "work_function_eV": 4.02, "dipole_e_Å": 0.84}], "positions_Å": {"the reaction's top": "W64 2.33 3.72 12.64; W65 2.06 6.52 12.60; W68 4.93 2.19 12.79; W69 4.90 4.94 12.61; W70 4.68 7.62 12.78; W71 1.92 9.24 12.81; W82 -0.36 5.46 12.63; Mo127 3.27 5.68 14.63; O128 4.73 6.90 14.60; O129 3.90 3.76 14.00; Br130 2.01 4.51 16.45; Br131 1.96 7.95 15.22"}, "notes_on_the_results": {"doubts": ["Its saddle wasn't followed down to the reactants and the products."]}}, {"sort": "the reaction of a pose as DFT relaxed it", "equation": "MoO₂Br₂ → its products* (Mo–O parted)", "outcome": "A pose that the learned potential had reached from the gas, with springs keeping the precursor whole, reacted as DFT relaxed it. No barrier before that pose was searched for.", "values": [{"quantity": "reaction energy with all the products on the surface, from the layer and the gas apart", "eV": {"r²SCAN+rVV10": -5.2, "optB88-vdW": -4.62, "rev-vdW-DF2": -4.61}, "agreement": "The slab's 3 methods with dispersion agree on the sign, and span 0.59 eV, or 11% of r²SCAN+rVV10's value."}], "states": [{"state": "the products on the surface", "energy_eV": -5.2, "height_of_its_Mo_above_the_undisturbed_layer's_highest_heavy_atom_Å": -1.2, "bonded_neighbours_Å": {"Mo127": "O128 1.80, O129 2.38, Br131 2.56, Br130 2.72, W69 2.56, W65 2.67, W64 2.82, W70 3.19"}, "bader_charges_e": {"Mo127": 1.15}, "work_function_eV": 4.26, "dipole_e_Å": 0.65}]}], "not_searched": ["No further reaction was searched, since in the learned potential the precursor reacts freely with the face itself."], "note_on_the_rates": "The bound precursor hardly leaves at these temperatures, so its metal is taken up however slowly it then reacts.", "rates": {"celsius": [250, 400, 550], "gas_pressure_Pa": 10, "log10_collisions_with_a_site_per_second": [4.1, 4.1, 4.0], "the_whole_molecule": {"vibrations": "estimated", "entropy_of_adsorption_J_per_mol_K_at_400_C_and_1_bar": -216, "desorption": {"log10_prefactor_per_second_at_400_C": 19.1, "arrhenius_activation_energy_eV_at_400_C": {"r²SCAN+rVV10": 5.52, "rev-vdW-DF2": 4.95, "optB88-vdW": 5.04}, "log10_rate_constant_per_second": {"r²SCAN+rVV10": [-34.1, -22.2, -14.7], "rev-vdW-DF2": [-28.6, -18.0, -11.2], "optB88-vdW": [-29.4, -18.6, -11.7], "spread": [5.5, 4.2, 3.5]}}, "log10_share_of_sites_taken_if_it_did_not_react": {"r²SCAN+rVV10": [0.0, 0.0, 0.0], "rev-vdW-DF2": [0.0, 0.0, 0.0], "optB88-vdW": [0.0, 0.0, 0.0], "spread": [0.0, 0.0, 0.0]}}, "reactions": [{"equation": "MoO₂Br₂ → MoO₂Br* + Br*", "note": "By r²SCAN+rVV10 at 250 °C its product mostly falls back, so its rate rests on the assumed further step, and would be higher if that is quicker, as when its parts move apart on the metal or one of them desorbs.", "vibrations": "from the clean face and estimated", "over_its_transition_state_from_the_bound_molecule": {"log10_prefactor_per_second_at_400_C": 13.2, "arrhenius_activation_energy_eV_at_400_C": {"r²SCAN+rVV10": 0.6, "rev-vdW-DF2": 0.63, "optB88-vdW": 0.7}, "log10_rate_constant_per_second": {"r²SCAN+rVV10": [7.5, 8.7, 9.6], "rev-vdW-DF2": [7.2, 8.5, 9.4], "optB88-vdW": [6.5, 8.0, 9.0], "spread": [1.0, 0.7, 0.6]}}, "log10_reverse_rate_constant_per_second": {"r²SCAN+rVV10": [8.9, 9.7, 10.2], "rev-vdW-DF2": [9.4, 10.1, 10.5], "optB88-vdW": [10.1, 10.6, 11.0], "spread": [1.2, 0.9, 0.8]}, "log10_rate_of_first_reaching_its_product_per_site_per_second": {"r²SCAN+rVV10": [4.1, 4.1, 4.0], "rev-vdW-DF2": [4.1, 4.1, 4.0], "optB88-vdW": [4.1, 4.1, 4.0], "spread": [0.0, 0.0, 0.0]}, "log10_rate_per_site_per_second_if_it_were_the_only_reaction": {"r²SCAN+rVV10": [-1.4, -0.9, -0.6], "rev-vdW-DF2": [-2.3, -1.6, -1.1], "optB88-vdW": [-3.6, -2.6, -2.0], "spread": [2.2, 1.7, 1.4]}}, {"equation": "MoO₂Br₂ → its products* (Mo–O parted)", "note": "No barrier was found on the path to its product. By r²SCAN+rVV10 at 250 °C its product mostly falls back, so its rate rests on the assumed further step, and would be higher if that is quicker.", "vibrations": "estimated", "log10_rate_per_site_per_second_if_it_were_the_only_reaction": {"r²SCAN+rVV10": [-3.4, -2.5, -1.9], "rev-vdW-DF2": [-3.7, -2.7, -2.0], "optB88-vdW": [-4.4, -3.3, -2.5], "spread": [1.0, 0.8, 0.6]}}]}}, "run_times": ["annealing of the layer with the learned potential PET-MAD and D3(BJ), 2 runs (126 to 140 atoms): 385 to 416 s each on 16 vCPUs (AMD EPYC).", "search for the precursor's poses on the layer with the learned potential PET-MAD and D3(BJ), 2 runs (131 to 145 atoms): 487 to 599 s each on 16 vCPUs (Intel Xeon).", "search for the precursor's reaction in the layer with the learned potential PET-MAD and D3(BJ), 3 runs (131 to 145 atoms): 1,826 to 2,469 s each on 16 vCPUs (Intel Xeon).", "r²SCAN+rVV10 relaxation of a molecule in the DFT code, with the learned potential PET-MAD choosing the steps (5 atoms): 19 s on 8 vCPUs (AMD EPYC).", "r²SCAN+rVV10 single point of a molecule in the DFT code, with a search for lower electronic states (5 atoms): 58 s on 8 vCPUs (Intel Xeon).", "r²SCAN+rVV10 relaxation, with the learned potential PET-MAD choosing the steps, 9 runs (126 to 145 atoms): 63 to 475 s each on 16 vCPUs (AMD EPYC, Intel Xeon).", "anneals by molecular dynamics, and relaxations with a learned potential, and not DFT, 6 runs (131 to 145 atoms): 48 to 145 s each on one shared H100.", "r²SCAN+rVV10 single point, with a search for lower electronic states, 12 runs (126 to 145 atoms): 835 to 2,342 s each on 16 vCPUs (AMD EPYC, Intel Xeon).", "r²SCAN+rVV10 search for a saddle in the DFT code, with the learned potential PET-MAD choosing the steps, 4 runs (131 to 145 atoms): 1,198 to 2,885 s each on 16 vCPUs (AMD EPYC, Intel Xeon).", "r²SCAN+rVV10 search for a saddle in the DFT code, with the learned potential PET-MAD choosing the steps (145 atoms): 2,576 s on 32 vCPUs (AMD EPYC).", "r²SCAN+rVV10 single point, with a search for lower electronic states, 2 runs (145 atoms): 377 to 684 s each on 32 vCPUs (AMD EPYC).", "r²SCAN+rVV10 held relaxation, with the learned potential PET-MAD choosing the steps (145 atoms): 494 s on 16 vCPUs (Intel Xeon).", "r²SCAN+rVV10 held relaxation, with the learned potential PET-MAD choosing the steps (145 atoms): 1,223 s on 32 vCPUs (Intel Xeon).", "rev-vdW-DF2 single point, with a search for lower electronic states, 9 runs (126 to 145 atoms): 444 to 699 s each on 16 vCPUs (AMD EPYC, Intel Xeon).", "optB88-vdW single point, with a search for lower electronic states, 9 runs (126 to 145 atoms): 422 to 731 s each on 16 vCPUs (AMD EPYC, Intel Xeon).", "rev-vdW-DF2 single point of a molecule in the DFT code, with a search for lower electronic states (5 atoms): 26 s on 8 vCPUs (AMD EPYC).", "optB88-vdW single point of a molecule in the DFT code, with a search for lower electronic states (5 atoms): 45 s on 8 vCPUs (Intel Xeon).", "rev-vdW-DF2 single point, with a search for lower electronic states, 3 runs (145 atoms): 251 to 648 s each on 32 vCPUs (AMD EPYC).", "optB88-vdW single point, with a search for lower electronic states, 3 runs (145 atoms): 326 to 545 s each on 32 vCPUs (AMD EPYC, Intel Xeon)."]}